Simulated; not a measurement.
{"formula": "NaBaGaSe3", "space_group": "Pnma", "property": "effective masses", "method": {"name": "r²SCAN+rVV10 without spin–orbit coupling or phonons, as the bare bands' conductivity masses, averaged over each edge's carriers at 300 K", "program": "The DFT code and BoltzTraP2 26.3.1", "known_error": "In our tests against HSE06 with spin–orbit coupling, r²SCAN's mean masses were 8% off for the electrons of 12 semiconductors and 13% off for the holes of nine, which were mostly too light."}, "notes": ["A carrier's mass is the harmonic mean over directions.", "The distance to the next band is the least at one k-point, among the states within 0.1 eV of the edge.", "Values are capped at 50 mₑ. A heavier mass is only rough, and the interpolation's noise can make it far too light.", "The remaining notes are on the crystal's structure and ground state.", "The gap in r²SCAN+rVV10 is typically 20 to 30% too narrow, by our tests."], "structure": {"cell": {"a": 20.495, "b": 9.146, "c": 7.147}, "sites": [["Na", "4a", 0, 0, 0], ["Na", "4c", 0.0967, 0.25, 0.3417], ["Ba", "8d", 0.1702, 0.511, 0.728], ["Ga", "4c", 0.3092, 0.25, 0.7449], ["Ga", "4c", 0.4566, 0.25, 0.8936], ["Se", "4c", 0.0592, 0.25, 0.7583], ["Se", "4c", 0.2357, 0.25, 1], ["Se", "4c", 0.2452, 0.25, 0.4722], ["Se", "4c", 0.4528, 0.25, 0.228], ["Se", "8d", 0.1124, 0.5513, 0.2649]], "relaxed_in": "r²SCAN+rVV10", "starting_structure": "a measured one from the Crystallography Open Database"}, "values": {"electron_mass_mₑ": 0.62, "electron_masses_by_direction_mₑ": {"along b": 0.47, "along c": 0.65, "along a": 0.84}, "electron_density_of_states_mass_mₑ": 0.64, "effective_density_of_conduction_states_at_300_K_per_cm3": 1.3e+19, "conduction_bottom_at": "Γ", "distance_to_the_next_conduction_band_eV": 0.05, "hole_mass_mₑ": 0.59, "hole_masses_by_direction_mₑ": {"along c": 0.21, "along b": 3.0, "along a": "over 50"}, "hole_density_of_states_mass_mₑ": 2.0, "effective_density_of_valence_states_at_300_K_per_cm3": 6.9e+19, "valence_top_at": "Γ", "distance_to_the_next_valence_band_eV": 0.0}, "ground_state": {"method": "r²SCAN+rVV10", "program": "dft", "energy_above_hull_meV_per_atom": 0, "magnetic_order": "none"}, "notes_on_the_results": {"notes": ["Holes, whose edge lies at Γ: 0.21 mₑ along c, 3.01 along b and 130 along a, with a harmonic mean of 0.59. Their density-of-states mass, with all bands and valleys, is 1.97 mₑ. At the edge's own wavevector, the next band lies 0.01 eV lower. Among the states within 0.1 eV of the edge, that vertical distance falls to zero."]}, "run_times": {"this_property": ["r²SCAN+rVV10 single point with band energies, 6 runs (48 atoms, 8 k-points): from 34 s (bands at 15 k-points) to 9.1 min (bands at 320 k-points) on 16 vCPUs, summing to 21 min.", "BoltzTraP2, band interpolation and Boltzmann transport (48 atoms, 8 bands, 440 irreducible k-points): 6 s on 4 vCPUs (AMD EPYC).", "Together these used 5.5 vCPU-hours."]}}